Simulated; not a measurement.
{"formula": "C12H20N2O2", "space_group": "C2/c", "property": "band gap and magnetic moments under pressure", "method": {"name": "r²SCAN+rVV10, from cells of slightly less and more volume with the shape and atoms relaxed, at 0 K", "program": "dft", "known_error": "In our tests of r²SCAN on nine mostly stiff crystals without moments, the gap's dE/d ln V was on average 1.0 eV from the measured one and its dE/dP 7 meV per GPa, though a soft crystal's error per GPa can be many times that, and those tests say nothing of a magnet's slopes."}, "notes": ["Its molecules, chains or layers are only weakly bound to one another, so the modulus, and any slope per GPa, is rough.", "The remaining notes are on the crystal's structure and ground state.", "r²SCAN+rVV10 can choose the wrong magnetic order, or give one to a crystal that really has none."], "caution": "Some of these results are doubtful; see the notes after them.", "values": {"gap_slope_with_pressure_meV_per_GPa": -30.2, "gap_slope_with_log_volume_eV": 0.34, "least_direct_gap_slope_with_log_volume_eV": 0.02, "log_moment_slope_with_log_volume": -0.01, "hydrostatic_bulk_modulus_GPa": 11.1}, "structure": {"cell": {"a": 8.002, "b": 14.265, "c": 10.195, "beta": 105.04}, "sites": [["C", "4e", 0, -0.0008, 0.25], ["C", "4e", 0, 0.2464, 0.25], ["C", "8f", 0.0149, 0.1858, 0.1298], ["C", "8f", 0.0207, 0.2452, 0.0079], ["C", "8f", 0.1628, 0.0606, 0.294], ["C", "8f", 0.1753, 0.1233, 0.1753], ["C", "8f", 0.1753, 0.498, 0.6577], ["H", "8f", 0.0122, 0.0452, 0.6654], ["H", "8f", 0.038, 0.2019, 0.9243], ["H", "8f", 0.0981, 0.2857, 0.5267], ["H", "8f", 0.0612, 0.4537, 0.6226], ["H", "8f", 0.1141, 0.2916, 0.2807], ["H", "8f", 0.1292, 0.2939, 0.0377], ["H", "8f", 0.1594, 0.4595, 0.2426], ["H", "8f", 0.1869, 0.0779, 0.0916], ["H", "8f", 0.1843, 0.4562, 0.0744], ["H", "8f", 0.209, 0.3325, 0.7952], ["O", "8f", 0.1895, 0.0923, 0.5281], ["N", "8f", 0.1384, 0.1221, 0.406]], "relaxed_in": "r²SCAN+rVV10", "starting_structure": "a measured one from the Crystallography Open Database"}, "ground_state": {"method": "r²SCAN+rVV10", "program": "dft", "energy_above_hull_meV_per_atom": 217, "band_gap_eV": 1.92, "magnetic_order": "ferromagnetic", "kind_of_order_is_decided_in_this_method": false}, "notes_on_the_results": {"notes": ["With 2% less and more volume (steps of 0.02 in ln V), and the shape and atoms relaxed, in the same magnetic order, the pressure changes by +0.24 and −0.20 GPa, which is a bulk modulus of 11.1 GPa. Each 1% of volume changes a by 0.42%, b by 0.32% and c by 0.28%, and the angles too.", "The r²SCAN+rVV10 gap changes by −7 meV when squeezed and by +6 meV when stretched, so dE/d ln V is 0.34 eV and dE/dP is −30.2 meV per GPa.", "The least direct gap changes by 0 meV when squeezed and by 0 meV when stretched, so its dE/d ln V is 0.02 eV and its dE/dP is −1.9 meV per GPa.", "The integral of the spin density's size, which is 0.06 μB per atom, changes by +0.02% when squeezed and by −0.02% when stretched, so d ln m/d ln V is −0.01. The net moment doesn't change.", "A slope of under 1 eV in the volume is within the method's error, so even its sign is unsure.", "The remaining notes are on the crystal's structure and ground state.", "Its volume ends 7% smaller than in the measured structure from which it began. The calculation leaves out thermal and zero-point expansion.", "The magnetic order is undecided, since the lowest states are too close to rank with confidence.", "Where a spin is spread over several atoms, as here, the gap in r²SCAN+rVV10 was typically about half of HSE06's in our tests."]}, "run_times": {"this_property": ["r²SCAN+rVV10 relaxation in a fixed cell, 9 runs (72 atoms, 80 k-points, spin-polarised): from 38 s (1 step) to 2.9 min (6 steps) on 16 vCPUs (Intel Xeon), summing to 14 min.", "r²SCAN+rVV10 single point with band energies, 3 runs (72 atoms, 80 k-points, bands at 46 k-points, spin-polarised): 49 to 76 s each on 16 vCPUs (Intel Xeon), summing to 2.9 min.", "Together these used 4.5 vCPU-hours."]}}